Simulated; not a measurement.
{"formula": "La2InGe", "space_group": "P2_1/m", "property": "a calculation that gave no result", "of": {"calculation": "magnetocrystalline anisotropy", "settings": {"functional": "r2SCAN", "self-consistent": false}}, "method": {"name": "magnetocrystalline anisotropy, for the crystal as relaxed in r²SCAN", "program": "dft"}, "notes": ["The remaining notes are on the crystal's structure and ground state.", "r²SCAN can give a metal moments that are too large, or that the real one lacks, and can choose the wrong order."], "caution": "The crystal's structure or ground state is in some doubt; see the notes after the results.", "structure": {"cell": {"a": 6.358, "b": 4.33, "c": 9.177, "beta": 107.96}, "sites": [["La", "2e", 0.1967, 0.25, 0.4207], ["La", "2e", 0.7236, 0.25, 0.9373], ["In", "2e", 0.6353, 0.25, 0.2868], ["Ge", "2e", 0.1365, 0.25, 0.7901]], "relaxed_in": "r²SCAN", "starting_structure": "a calculated one from the Alexandria database"}, "ground_state": {"method": "r²SCAN", "program": "dft", "energy_above_hull_meV_per_atom": 42, "magnetic_order": "ferromagnetic", "kind_of_order_is_decided_in_this_method": false}, "notes_on_the_results": {"notes": ["The anisotropy is not settled, since the spins' response to spin–orbit coupling could not be solved.", "The remaining notes are on the crystal's structure and ground state.", "The magnetic order is undecided, since the lowest states are too close to rank with confidence."]}, "run_times": {"this_calculation": ["r²SCAN single point with force-theorem magnetic anisotropy, stopped by an error (8 atoms, 180 k-points, spin-polarised): 34 s on 16 vCPUs (AMD EPYC)."]}}